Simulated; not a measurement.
{"formula": "LuTaO4", "space_group": "P2/c", "property": "point defect", "of": {"defect": "Lu on Ta's site"}, "method": {"name": "HSE06 supercell at one k-point, with the atoms held where r²SCAN left them after a search in PBEsol, and corrected for its size", "program": "VASP 6.6.1, with our DFT code for the band gap and the permittivities, and pydefect 0.10.1 for the correction", "known_error": "This sort of defect wasn't checked systematically, but donors' levels deeper than 0.1 eV were 0.3 eV from measured ones on average, and anion vacancies' 0.5 eV; it binds localised holes less deeply than our study in r²SCAN, by up to 2 eV in the widest gaps."}, "notes": ["Charges from +2 to −2 were calculated, in a supercell of 96 atoms whose images lie 10.9 Å apart. There, at one mean-value k-point, away from Γ, VASP relaxed 15 defect structures with PBEsol, and then, with r²SCAN, the best at each charge that the defect held. A relaxation stops, often at its first step in the second functional, once it is predicted to gain under 4 meV more in the first or 8 meV in the second, and that gain is counted. One that runs out of steps may have up to 50 meV left. The size correction (after Kumagai and Oba) uses a static permittivity of 14 to 26 by axis.", "Each charge's spin was chosen in PBEsol, at a k-point that splits degenerate levels, so a higher one may be the true one. Only the nearest neighbours are listed, so longer bonds may be left out.", "In such a compound of Ta, HSE06's gap may be too wide as well as too narrow, and the levels' depths err with it.", "The remaining notes are on the crystal's structure and ground state.", "In a wide-gap oxide of Ti, V, Nb, Ta, Mo or W, the gap in r²SCAN is typically 0 to 15% below the measured edge of absorption, by our tests.", "With spin–orbit coupling a gap in r²SCAN is usually too narrow, so it needn't be nearer the real one than the gap without."], "caution": "Some of these results are doubtful; see the notes after them.", "structure": {"cell": {"a": 5.054, "b": 5.426, "c": 5.232, "beta": 96.04}, "sites": [["Lu", "2e", 0, 0.231, 0.25], ["Ta", "2f", 0.5, 0.6968, 0.25], ["O", "4g", 0.2476, 0.0832, 0.595], ["O", "4g", 0.2669, 0.4328, -0.001]], "relaxed_in": "r²SCAN", "starting_structure": "a calculated one from the Materials Project"}, "values": {"host_band_gap_eV": 5.75, "stable_charges": [0, -1, -2], "transition_levels": [{"charges": "0/-1", "above_valence_band_eV": 1.18, "below_conduction_band_eV": 4.57}, {"charges": "-1/-2", "above_valence_band_eV": 1.46, "below_conduction_band_eV": 4.29}]}, "ground_state": {"method": "r²SCAN", "program": "our DFT code", "energy_above_hull_meV_per_atom": 0, "magnetic_order": "none"}, "notes_on_the_results": {"notes": ["VASP then ran HSE06 on four of the defect's structures and on the perfect cell, with the atoms held. Those are the states that were stable in r²SCAN or might become so, and the hybrid hasn't tested any other charge. The valence-band top is the perfect cell's highest level, moved by r²SCAN's step from its k-point to the true top, and the gap of 5.8 eV is HSE06's by our DFT code. These values leave out spin–orbit coupling, which narrows the ground state's gap by 0.10 eV.", "As the Fermi level rises through the gap, the defect's charge goes from 0 to −1, then −2. (0/−1) lies 1.18 eV above the valence-band top and 4.57 eV below the conduction-band bottom. (−1/−2) lies 1.46 eV above the valence-band top and 4.29 eV below the conduction-band bottom. No positive state was found to be stable in the gap.", "Counting from the valence-band top, the study from r²SCAN's energies, in the same gap, has (0/−1) unsettled at 1.07 eV; (−1/−2) at 1.75 eV. That study's energy at a charge of −1 isn't plain r²SCAN's, whose self-interaction tends to spread a carrier. The trapped hole's energy is taken from its orbital, as calculated in the same structure without that carrier.", "At a charge of −2, it has 6 O at 2.07 to 2.37 Å, where Ta had 6 O at 1.87 to 2.20 Å. At a charge of −1, with one unpaired electron and 75% of the atoms' spin on one O, it has 6 O at 2.06 to 2.38 Å, where Ta had 6 O at 1.87 to 2.20 Å. At a charge of 0, with two unpaired electrons and 72% of the atoms' spin on two O, it has 6 O at 2.12 to 2.27 Å, where Ta had 6 O at 1.87 to 2.20 Å.", "With self-interaction taken out, the study in r²SCAN traps a hole 1.75 eV from the valence-band top, at a charge of −1. Methods can differ by half an eV or more on such a carrier, even on one structure."]}, "run_times": {"this_property": ["Our DFT code, r²SCAN single point (12 atoms, 72 k-points): 11 s on 4 vCPUs (Intel Xeon).", "Our DFT code, HSE06 single point with band energies (12 atoms, 40 k-points, bands at 5 k-points): 46 s on 16 vCPUs (AMD EPYC).", "Our DFT code, r²SCAN single point with band energies (12 atoms, 126 k-points, bands at 4 k-points): 14 s on 4 vCPUs (Intel Xeon Platinum 8259CL).", "Our DFT code, r²SCAN DFPT Γ-point phonons, permittivity and Born charges with their ground state (12 atoms, 72 k-points, further k-points of its own for the field's response): 4 s on one H100 GPU.", "pydefect, finite-size charge corrections, 25 runs: 2 to 6 s each on 4 vCPUs, summing to 71 s.", "Its runs, timed or not, include those on the perfect crystal, and the semilocal search for the defect's structures."]}}